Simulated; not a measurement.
{"formula": "Gd3CuAl3Ge2", "space_group": "P-62m", "property": "magnetic ground state among collinear orders", "method": {"name": "r²SCAN", "program": "dft", "known_error": "On compounds whose moments are Gd's in our tests, it told rightly whether a magnet has a net moment or is an antiferromagnet in 74 of 88, and gave a net moment to 14 of the 68 antiferromagnets. Its competing phases and elements may have used any of our builds. Put on one zero, their energies agreed within 0.13 meV per atom in nine of ten, but about one magnetic run in fifty ended in another state."}, "notes": ["The moments are spins alone, and a site's is that within a sphere whose radius is about 0.4 of its atom's shortest bond.", "r²SCAN can choose the wrong magnetic order in a metal."], "caution": "Some of these results are doubtful; see the notes after them.", "values": {"magnetic_order": "antiferromagnetic", "kind_of_order_is_decided_in_this_method": true, "net_moment_μB_per_formula_unit": 0.0, "site_moments_μB": {"Gd": [7.09, -7.09], "Ge": [0.05, -0.05, 0.02, -0.02]}, "list_of_orders": [{"order": "the ground state's order (spins opposed in 1/3 of the Gd–Gd pairs at 3.72 Å, none at 4.19 Å and 2/3 at 4.92 Å)", "energy_meV_per_magnetic_atom": -9.2}, {"order": "spins opposed in none of the Gd–Gd pairs at 3.72 Å, all at 4.19 Å and none at 4.92 Å", "energy_meV_per_magnetic_atom": -1.5}, {"order": "spins opposed in 2/3 of the Gd–Gd pairs at 3.72 Å, all at 4.19 Å and none at 4.92 Å", "energy_meV_per_magnetic_atom": -1.4}, {"order": "spins opposed in 2/3 of the Gd–Gd pairs at 3.72 Å, all at 4.19 Å and 2/3 at 4.92 Å", "energy_meV_per_magnetic_atom": -1.3}, {"order": "parallel spins", "energy_meV_per_magnetic_atom": 0}]}, "structure": {"cell": {"a": 7.044, "c": 4.197}, "sites": [["Gd", "3f", 0.4031, 0, 0], ["Cu", "1a", 0, 0, 0], ["Al", "3g", 0.771, 0, 0.5], ["Ge", "2d", "1/3", "2/3", 0.5]], "relaxed_in": "r²SCAN", "starting_structure": "a calculated one from the Open Quantum Materials Database"}, "ground_state": {"method": "r²SCAN", "program": "dft", "energy_above_hull_meV_per_atom": 0}, "notes_on_the_results": {"notes": ["By their coarse meshes of k-points, the list's energies can be several meV off.", "Spins are opposed in 1/3 of the Gd–Gd pairs at 3.72 Å and in none at 4.20 Å. The spins form (100) layers 1.2 to 2.5 Å apart, three up and three down.", "This is the lowest state found from nine collinear starts. The list's distances and energies, per Gd, are from rougher runs with fewer k-points, on the structure relaxed from parallel spins. With the two compared states relaxed and with the full k-points, this state lies 12.1 meV per Gd below parallel spins. The list leaves out further states, from −0.7 up.", "In its magnetic order, a distortion strains the crystal by up to 0.3% and shifts atoms by up to 0.01 Å, which is averaged out in the structure that is given."]}}